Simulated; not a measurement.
{"formula": "InGaAs2", "space_group": "R3m", "property": "band gap under pressure", "method": {"name": "r²SCAN+rVV10, from cells of slightly less and more volume with the shape and atoms relaxed, at 0 K", "program": "dft", "known_error": "In our tests of r²SCAN on nine mostly stiff crystals without moments, the gap's dE/d ln V was on average 1.0 eV from the measured one and its dE/dP 7 meV per GPa, though a soft crystal's error per GPa can be many times that."}, "caution": "The crystal's structure or ground state is in some doubt; see the notes after the results.", "structure": {"cell": {"a": 4.147, "c": 20.384}, "sites": [["In", "3a", 0, 0, 0], ["Ga", "3a", 0, 0, 0.4995], ["As", "3a", 0, 0, 0.1291], ["As", "3a", 0, 0, 0.619]], "relaxed_in": "r²SCAN+rVV10", "starting_structure": "a calculated one from the Alexandria database"}, "values": {"gap_slope_with_pressure_meV_per_GPa": 69.4, "gap_slope_with_log_volume_eV": -4.53, "least_direct_gap_slope_with_log_volume_eV": -4.53, "hydrostatic_bulk_modulus_GPa": 65.2}, "measured": ["Measured on Ga0.5In0.5As (alloy, F-43m): pressure slope of the gap 109.5 meV/GPa."], "ground_state": {"method": "r²SCAN+rVV10", "program": "dft", "energy_above_hull_meV_per_atom": 34, "band_gap_eV": 0.16, "magnetic_order": "none"}, "notes_on_the_results": {"notes": ["With 1% less and more volume (steps of 0.01 in ln V), and the shape and atoms relaxed, the pressure changes by +0.67 and −0.64 GPa, which is a bulk modulus of 65.2 GPa. Each 1% of volume changes a by 0.35% and c by 0.30%.", "The r²SCAN+rVV10 gap changes by +46 meV when squeezed and by −44 meV when stretched, so dE/d ln V is −4.53 eV and dE/dP is 69.4 meV per GPa.", "The gap stays direct, so the least direct gap has nearly the same slope.", "The remaining notes are on the crystal's structure and ground state.", "Another structure of this formula, one from Alexandria in space group I-42d, lies 25 meV per atom below the crystal.", "In r²SCAN+rVV10, a gap as narrow as this crystal's is often half the real one, or less."]}, "run_times": {"this_property": ["r²SCAN+rVV10 relaxation in a fixed cell, 5 runs (4 atoms, 392 k-points): from 10 s (1 step) to 19 s (4 steps) on 4 vCPUs (AMD EPYC), summing to 74 s.", "r²SCAN+rVV10 single point with band energies, 3 runs (4 atoms, 256 k-points, bands at 150 k-points): 13 to 14 s each on 4 vCPUs (AMD EPYC), summing to 40 s.", "Together these used 7.6 vCPU-minutes."]}}